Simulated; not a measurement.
{"formula": "MgTi5Co6", "space_group": "Immm", "property": "orbital make-up of the electronic states", "method": {"name": "r²SCAN, with Löwdin's projections of the states", "program": "our DFT code", "known_error": "In our tests on 61 crystals, our DFT code and VASP agreed within 0.05 eV on a centre and 1 point on a share nine times in ten, but another choice of orbitals often changes a share by 10 to 60% of itself, and typically moves a centre by 0.1 eV, or by 0.3 for an early metal's d and 0.7 for a metal's p."}, "notes": ["Our DFT code projects the states on free atoms' orbitals, made orthogonal by Löwdin's method, and our own script averages over energy, so counts and shares are approximate.", "A shell's centre is the mean energy of the middle 80% of its filled states, over all its element's atoms, and its marks are the means around their 10% and 90% points. Its count includes its share of the bonds, so a formally empty shell has one too.", "Energies are from the Fermi level, and states are counted down to −12 eV, or −17 for Ti 3d. A shell may have gaps between its marks, so its centre is a mean and needn't be a level. Weight in a distant band can pull a mark far out, and the centre too.", "Densities of states are of both spins, and are converged to about 5%, except beside narrow peaks and in dips. Those at the Fermi level are averaged over about 0.1 eV, so beside a steep edge they take in its tail.", "The rest of the states lies in shells that aren't named, such as most elements' outer s, or in no orbital, as between the atoms. Most metals' empty p shells aren't projected on, so their neighbours' counts and shares take in part of that weight.", "The remaining notes are on the crystal's structure and ground state.", "r²SCAN can give a metal moments that are too large, or that the real one lacks, and can choose the wrong order."], "values": {"filled_shells": {"Ti 3d": {"electrons_per_atom": 3.0, "centre_eV": -2.33, "lower_mark_eV": -4.1, "upper_mark_eV": -0.7}, "Co 3d": {"electrons_per_atom": 7.8, "centre_eV": -2.4, "lower_mark_eV": -3.8, "upper_mark_eV": -1.2}}, "states_at_the_fermi_level_per_eV_per_atom": 0.35, "mean_states_per_eV_per_atom_in_ranges_from_the_fermi_level": {"−1.5 to 0 eV": 0.84, "−0.3 to 0 eV": 0.36, "0 to 0.3 eV": 0.43, "0 to 1.5 eV": 1.13}, "shares_at_the_fermi_level_percent": {"Ti 3d": 54, "Co 3d": 20, "the rest": 27}, "states_at_the_fermi_level_per_eV_per_atom_of_its_element": {"Ti 3d": 0.45, "Co 3d": 0.14}}, "structure": {"cell": {"a": 4.222, "b": 5.98, "c": 12.658}, "sites": [["Mg", "2a", 0, 0, 0], ["Ti", "2d", 0.5, 0, 0.5], ["Ti", "4i", 0, 0, 0.3327], ["Ti", "4j", 0.5, 0, 0.1626], ["Co", "4h", 0, 0.2355, 0.5], ["Co", "8l", 0, 0.2575, 0.1721]], "relaxed_in": "r²SCAN", "starting_structure": "a calculated one from the Alexandria database"}, "ground_state": {"method": "r²SCAN", "program": "our DFT code", "energy_above_hull_meV_per_atom": 0, "magnetic_order": "ferromagnetic"}, "notes_on_the_results": {"notes": ["Within 1.5 eV of the Fermi level the density of states, per eV and atom and averaged over about 0.1 eV, is highest (2.24) at +1.20 eV. Within 1.5 eV of the Fermi level it is lowest (0.33) at −0.05 eV."]}, "run_times": {"this_property": ["Our DFT code, r²SCAN single point with density of states (12 atoms, 9×9×9 k-mesh, 16×16×16 k-mesh for the density of states, spin-polarised): 2.3 min on 16 vCPUs (AMD EPYC)."]}}